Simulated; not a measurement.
{"formula": "Na5Nd4Si4O16F", "space_group": "I-4", "property": "Pockels effect", "method": {"name": "r²SCAN perturbation theory for χ⁽²⁾, the Raman tensors, the Born charges and the vibrations at Γ, in a clamped cell at 0 K and at low optical frequency", "program": "Our DFT code, with our own scripts for combining those by Veithen, Gonze and Ghosez's formula", "known_error": "In our tests on ten bulk crystals with gaps over 1.5 eV in r²SCAN, a main entry was typically 16% from the measured one and 0.6 to 1.3 times it, but three or four times off against films of AlN and GaN, and other entries were rougher."}, "notes": ["r is in Voigt's notation, with x, y and z along a, b and c. Symmetry gives the entries that aren't listed, and all change sign in the inverted crystal.", "Each largest value is over all polarisations of the light and directions of the field. The field's sense, which isn't given, is the one that makes r positive, and its parts' signs follow that.", "A field E changes the refractive index n by −n³rE/2.", "The tests that give the known error had no compound of Nd.", "The remaining notes are on the crystal's structure and ground state.", "Nd is calculated as trivalent, with its 4f electrons held in the core, so their moment and levels are left out. Its PAW file is pslibrary's, regenerated with an added f projector that was set by agreement with VASP.", "The gap in r²SCAN is usually too narrow, but the 4f levels that are left out, above all Pr's and Tb's, can really lie inside a wide gap, and make the real one narrower still."], "structure": {"cell": {"a": 11.922, "c": 5.483}, "sites": [["Na", "2a", 0, 0, 0], ["Na", "8g", 0.0887, 0.3944, 0.4849], ["Nd", "8g", 0.1171, 0.8159, 0.4788], ["Si", "8g", 0.1016, 0.2476, 0.9905], ["O", "8g", 0.0362, 0.2155, 0.7396], ["O", "8g", 0.0464, 0.184, 0.2231], ["O", "8g", 0.106, 0.3835, 0.0293], ["O", "8g", 0.2021, 0.7697, 0.0532], ["F", "2b", 0, 0, 0.5]], "relaxed_in": "r²SCAN", "starting_structure": "a calculated one from the Materials Project"}, "values": {"largest_r_pm_per_V": 0.35, "largest_n3r_pm_per_V": 1.83, "largest_n3r_over_the_permittivity_along_the_field_pm_per_V": 0.13, "of_the_largest_r": {"light_polarised": "at θ = 90° from z and φ = 37° from x", "field": "along c", "electrons_part_pm_per_V": 0.03, "ions_part_pm_per_V": 0.32, "clamped_permittivity_along_the_field": 16.3, "vibrations_that_give_most": [{"frequency_cm-1": 61, "part_pm_per_V": 0.44, "kinetic_energy": "60% on Na, 15% on O and 13% on Nd"}, {"frequency_cm-1": 188, "part_pm_per_V": -0.24, "kinetic_energy": "67% on O and 21% on Nd"}, {"frequency_cm-1": 100, "part_pm_per_V": -0.22, "kinetic_energy": "58% on Na, 26% on O and 13% on Nd"}]}, "of_the_largest_n3r_over_the_permittivity": {"light_polarised": "at θ = 58° from z and φ = 37° from x", "field": "at θ = 59° from z and φ = 34° from x", "refractive_index": 1.733, "r_pm_per_V": 0.29, "electrons_part_pm_per_V": 0.04, "ions_part_pm_per_V": 0.24, "clamped_permittivity_along_the_field": 11.8, "vibrations_that_give_most": [{"frequency_cm-1": 277, "part_pm_per_V": 0.18, "kinetic_energy": "78% on O"}, {"frequency_cm-1": 61, "part_pm_per_V": 0.16, "kinetic_energy": "60% on Na, 15% on O and 13% on Nd"}]}, "r_pm_per_V": {"r63": 0.34, "r41": 0.19, "r13": 0.1, "r51": 0.07}, "electrons_parts_pm_per_V": {"r63": 0.0, "r41": 0.0, "r13": 0.13, "r51": 0.13}, "ions_parts_pm_per_V": {"r63": 0.34, "r41": 0.2, "r13": -0.03, "r51": -0.06}, "refractive_indices_for_light_polarised": {"across c": 1.73, "along c": 1.741}}, "ground_state": {"method": "r²SCAN", "program": "our DFT code", "energy_above_hull_meV_per_atom": 0, "magnetic_order_without_4f_moments": "none"}, "notes_on_the_results": {"notes": ["The electrons' response keeps r²SCAN's own gap, which is about 5.4 eV on its k-mesh, though a mesh can miss the band edges. The cell is clamped, as above its acoustic resonances, so the part that a piezoelectric strain adds is left out.", "An assumed error of 0.06 eV/Å² in the force constants could change the largest r by about 0.11 pm/V.", "The product n³r is largest for about the same light and field as r.", "An assumed error of 0.06 eV/Å² in the force constants could change the r in the largest n³r over the permittivity by about 0.06 pm/V."]}, "run_times": {"this_property": ["Our DFT code, r²SCAN DFPT Raman tensors and χ⁽²⁾ with their ground state (30 atoms, 3×3×3 k-mesh, 4×4×4 k-mesh for the field's response in a reduced basis): 9.0 min on 16 vCPUs (AMD EPYC).", "Our DFT code, r²SCAN DFPT Γ-point phonons, permittivity and Born charges with their ground state (30 atoms, 24 k-points): 16 min on 16 vCPUs (AMD EPYC).", "Together these used 6.7 vCPU-hours."]}}